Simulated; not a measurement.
{"formula": "Ba2Au2HgH6", "space_group": "C2/m", "property": "Bader charges", "method": {"name": "r²SCAN, with Bader's analysis of the density", "program": "our DFT code", "known_error": "In our tests on over 100 crystals, our DFT code's and VASP's mean charges of an element differed by 0.01 e in the median, and by about 0.3 e at most, in perchlorates, where our DFT code's match a calculation with all the electrons."}, "notes": ["Sites are numbered by element in the order of the structure's list, and are given only where an element's atoms differ by 0.05 e or more.", "A Bader charge is not an oxidation state: in a salt it's usually smaller, and in an alloy it also counts how the atoms share the space.", "Our own script averages the atoms' charges, and gives any maximum of the density on a bond between two like atoms of a non-metal or metalloid to those atoms.", "The values leave out spin–orbit coupling."], "caution": "The crystal's structure or ground state is in some doubt; see the notes after the results.", "structure": {"cell": {"a": 11.016, "b": 5.276, "c": 7.954, "beta": 121.71}, "sites": [["Ba", "4i", 0.2139, 0, 0.7425], ["Au", "4i", 0.4856, 0, 0.6746], ["Hg", "2a", 0, 0, 0], ["H", "4i", 0.3124, 0, 0.1397], ["H", "8j", 0.0483, 0.192, 0.3557]], "relaxed_in": "r²SCAN", "starting_structure": "a calculated one from the Alexandria database"}, "values": {"mean_charges_e": {"Ba": 1.47, "Au": -0.34, "Hg": -0.11, "H": -0.36}, "charges_of_unlike_sites_e": {"H1": -0.49, "H2": -0.3}, "mean_basin_volumes_Å3": {"Ba": 27.6, "Au": 28.6, "Hg": 34.3, "H": 8.3}}, "ground_state": {"method": "r²SCAN", "program": "our DFT code", "energy_above_hull_meV_per_atom": 50, "magnetic_order": "none"}, "notes_on_the_results": {"notes": ["The remaining notes are on the crystal's structure and ground state.", "Without spin–orbit coupling, a narrow gap in r²SCAN of a compound of Sb, Te, Hg or Tl can be too wide as well as too narrow."]}, "run_times": {"this_property": ["Our DFT code, r²SCAN single point with Bader charges (11 atoms, 200 k-points): 9 s on 4 vCPUs (AMD EPYC)."]}}